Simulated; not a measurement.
{"formula": "CaLa2Rh9", "space_group": "R-3m", "property": "electric field gradients and quadrupole couplings", "method": {"name": "r²SCAN", "program": "dft", "known_error": "In our tests on 74 crystals, 83 quadrupole couplings of various elements lay typically 10% from the measured ones, and within 25% four times in five, though small ones can be far off."}, "notes": ["The gradients are for atoms at rest. Vzz is the tensor's principal value of largest size. A coupling is the size of eQVzz/h, for the isotope's tabulated quadrupole moment Q (Stone, IAEA, INDC(NDS)-0833, 2021). A site's number counts its element's sites in the structure's order."], "caution": "Some of these results are doubtful; see the notes after them.", "structure": {"cell": {"a": 5.295, "c": 26.469}, "sites": [["Ca", "3a", 0, 0, 0], ["La", "6c", 0, 0, 0.137], ["Rh", "3b", 0, 0, 0.5], ["Rh", "6c", 0, 0, 0.3321], ["Rh", "18h", 0.1653, 0.8347, 0.4134]], "relaxed_in": "r²SCAN", "starting_structure": "a calculated one from the Alexandria database"}, "values": {"sites": {"Ca": {"Vzz_1e21_V_per_m2": 2.98, "asymmetry": 0.0, "isotope": "43Ca", "quadrupole_coupling_size_MHz": 2.94, "highest_NQR_line_MHz": 0.631}, "La": {"Vzz_1e21_V_per_m2": 0.56, "asymmetry": 0.0, "Vzz_axis": "along c", "isotope": "139La", "quadrupole_coupling_size_MHz": 2.79, "highest_NQR_line_MHz": 0.598}, "Rh1": {"Vzz_1e21_V_per_m2": -6.63, "asymmetry": 0.0}, "Rh2": {"Vzz_1e21_V_per_m2": 1.99, "asymmetry": 0.0}, "Rh3": {"Vzz_1e21_V_per_m2": -2.88, "asymmetry": 0.32}}}, "ground_state": {"method": "r²SCAN", "program": "dft", "energy_above_hull_meV_per_atom": 28, "magnetic_order": "none"}, "notes_on_the_results": {"notes": ["At Ca, Rh1, Rh2 and Rh3, a coarser mesh of k-points may change the gradient by up to a quarter, or by 0.04 × 10²¹ V/m² where it is small."]}, "run_times": {"this_property": ["r²SCAN single point with electric field gradients (12 atoms, 864 k-points): 14 s on 16 vCPUs (AMD EPYC).", "r²SCAN single point with electric field gradients (12 atoms, 500 k-points): 24 s on 4 vCPUs (AMD EPYC).", "Together these used 5.3 vCPU-minutes."]}}